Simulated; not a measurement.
{"material": "amorphous Al₀.₆Ta₀.₄O₁.₆₃N₀.₁₈ on monolayer MoTe₂", "family": "amorphous insulators on monolayer channels", "design": {"channel": "MoTe2", "host": "Al", "guest": "Ta", "share": 0.4, "nitrogen": 0.1}, "what": "one periodic stack of amorphous Al₀.₆Ta₀.₄O₁.₆₃N₀.₁₈ and monolayer MoTe₂, with two interfaces", "formula": "Al33Mo12Ta22H8N11O92Te24", "method": "A stack is periodic, with one perfect trigonal prismatic sheet of 12 formula units between the two faces of a film of the insulator. The film was melted and quenched alone by the learned potential PET-MAD, with every mass set to 25 u, and four hydrogens on each face, which extra anions balance (two H₂O in an oxide). Restraints kept it within 21 Å, the anions apart, and each hydrogen on an anion near its face. That potential, with D3's dispersion, laid the sheet on the film and set the stack's height. Then r²SCAN+rVV10 relaxed its atoms for up to about eight steps at Γ, and r²SCAN at one other k-point lined up the sheet and the film's middle by the potentials at their atoms. The insulator's edges are medians over 6 cells of the glass alone, which PET-MAD quenched and r²SCAN relaxed. They are from PBE0 with 1/ε∞ of exact exchange, in one snapshot of PET-MAD's zero-point and 300 K vibrations. The sheet is cut from the 2H crystal, as r²SCAN+rVV10 relaxes that. Its edges are the free sheet's in HSE06, each moved as spin–orbit coupling moves r²SCAN's. The code is our DFT code, but for the crystal, the spin–orbit shifts and the glass's ε∞, which are VASP's.", "check_against_measurements": {"summary": "This method failed its check, against 20 barriers for holes by photoemission on MoS₂ and WS₂ of one or more layers. A change of insulator was 1.31 eV off (root mean square), where 0.5 was allowed and predicting no change gives 1.28. The values were 1.0 eV off, and the worst, one each of TiO₂ and ZnO, 2.5 eV. Three changes of channel on silica were 0.95 eV off, against 0.57. Six conduction edges by internal photoemission were from 0.4 eV too low to 1.4 eV too high. These figures are from before hydrogen was tethered to the anions in the melt. The channel's gap, which the barrier for electrons subtracts, is unchecked, as are the density, the permittivity and the bonds.", "properties": {}}, "caveats": ["The barriers rest on the dipoles of the film's faces, which the potential and the assumed amount of hydrogen set, and the standard errors leave that out. The potential feels no long-range field, and nothing keeps a film unpolarised. So a stack's barriers are for the film's middle, between faces whose own can differ by 2 eV. An insulator that is grown on a sheet may meet it quite differently, and its screening of the sheet's gap isn't included.", "A stack has a gap if r²SCAN gives it over 0.3 eV at its one k-point. The others are averaged in, and the mean is unsound if they are the majority.", "By our own rule, a cell is partly crystallised if its cations' strongest Bragg peak is over half a perfect crystal's. Glassy ones have 0.15 to 0.4 of it, and some lie between.", "The hybrid's gaps of these glasses can miss those of real films by about 2 eV either way. Silica's is 9.9 eV against a measured 8.9 (Afanas'ev and Stesmans, 2000).", "The quick quench leaves defects in some films, such as molecules of water, or silicon with under four anions."], "this_stack": {"electron_barrier_ev": 0.599, "hole_barrier_ev": 3.455, "r2scan_gap_at_one_k_point_ev": 1.316}, "mean_of_all_stacks": {"electron_barrier_ev": 0.937, "hole_barrier_ev": 3.118, "percent_with_a_gap": 100.0}, "partly_crystallised": false, "strongest_bragg_peak_of_the_cations": 0.129, "closest_pair_across_without_hydrogen": {"atoms": "Te–O", "angstrom": 3.07}, "hydrogens_on_no_anion": 0, "oxygens_with_two_or_more_hydrogens": 0, "quench_ps": 14.4, "structure_from_learned_potential": {"lattice_angstrom": [[12.271, 0.0, 0.0], [-6.135, 10.627, 0.0], [0.0, 0.0, 28.282]], "sites_fractional": [["Mo", 0.1739, 0.6656, 0.0586], ["Te", 0.8414, 0.3325, 0.9948], ["Te", 0.8418, 0.3322, 0.1206], ["Mo", 0.341, 0.9994, 0.0586], ["Te", 0.0082, 0.6665, 0.9947], ["Te", 0.0063, 0.665, 0.1221], ["Mo", 0.176, 0.1664, 0.059], ["Te", 0.8416, 0.8333, 0.9948], ["Te", 0.8413, 0.8334, 0.1218], ["Mo", 0.3408, 0.4997, 0.0589], ["Te", 0.0109, 0.167, 0.9957], ["Te", 0.0085, 0.1666, 0.1217], ["Mo", 0.507, 0.8323, 0.0589], ["Te", 0.1756, 0.5002, 0.9947], ["Te", 0.1738, 0.4992, 0.1223], ["Mo", 0.5079, 0.3335, 0.0585], ["Te", 0.1748, 0.9994, 0.995], ["Te", 0.1743, 0.9987, 0.1224], ["Mo", 0.6745, 0.6671, 0.0582], ["Te", 0.3413, 0.3335, 0.9953], ["Te", 0.3417, 0.3333, 0.1225], ["Mo", 0.8416, 0.0001, 0.0582], ["Te", 0.5069, 0.666, 0.9951], ["Te", 0.5081, 0.6661, 0.1221], ["Mo", 0.6737, 0.1657, 0.0581], ["Te", 0.3407, 0.8321, 0.9949], ["Te", 0.3402, 0.8324, 0.1221], ["Mo", 0.8412, 0.5001, 0.0581], ["Te", 0.507, 0.1659, 0.9949], ["Te", 0.5082, 0.167, 0.1219], ["Mo", 0.0079, 0.8328, 0.0585], ["Te", 0.6744, 0.5001, 0.9948], ["Te", 0.6748, 0.5006, 0.1214], ["Mo", 0.0096, 0.3337, 0.0581], ["Te", 0.6727, 0.9979, 0.9952], ["Te", 0.675, 0.0002, 0.1217], ["O", 0.357, 0.5183, 0.4427], ["O", 0.67, 0.1735, 0.6661], ["N", 0.8974, 0.499, 0.475], ["N", 0.8501, 0.6764, 0.262], ["Al", 0.7367, 0.7555, 0.4729], ["Al", 0.4522, 0.5433, 0.4987], ["Al", 0.8046, 0.0719, 0.7641], ["Al", 0.1462, 0.0386, 0.3263], ["O", 0.8967, 0.1749, 0.7211], ["O", 0.1579, 0.3709, 0.7986], ["O", 0.2772, 0.0565, 0.8202], ["O", 0.9755, 0.0008, 0.5876], ["O", 0.2654, 0.2869, 0.4082], ["O", 0.8751, 0.6481, 0.5625], ["O", 0.7267, 0.3179, 0.7296], ["O", 0.6715, 0.9054, 0.8443], ["Ta", 0.0474, 0.2581, 0.292], ["O", 0.0998, 0.8757, 0.583], ["O", 0.5798, 0.7012, 0.8051], ["O", 0.0673, 0.7645, 0.4489], ["Ta", 0.4781, 0.5922, 0.3893], ["Ta", 0.7394, 0.8482, 0.6777], ["Al", 0.1195, 0.5294, 0.6657], ["Al", 0.9621, 0.8228, 0.805], ["O", 0.7888, 0.8145, 0.5294], ["N", 0.1985, 0.5944, 0.7671], ["Al", 0.2418, 0.5444, 0.4697], ["O", 0.1071, 0.1527, 0.3117], ["O", 0.0336, 0.9339, 0.5104], ["N", 0.3535, 0.7953, 0.5885], ["O", 0.2446, 0.6792, 0.4564], ["Al", 0.1099, 0.1545, 0.5947], ["O", 0.2763, 0.6473, 0.6786], ["Al", 0.8587, 0.1065, 0.4374], ["Ta", 0.4916, 0.8047, 0.8265], ["N", 0.2526, 0.8617, 0.7402], ["Al", 0.6068, 0.0041, 0.4684], ["O", 0.4064, 0.6937, 0.8701], ["O", 0.8925, 0.3643, 0.5482], ["O", 0.0886, 0.9074, 0.2925], ["O", 0.54, 0.4547, 0.6023], ["O", 0.7528, 0.0329, 0.4826], ["N", 0.8511, 0.8938, 0.4349], ["O", 0.0778, 0.7907, 0.8272], ["O", 0.0257, 0.1556, 0.4403], ["Al", 0.6356, 0.1532, 0.7289], ["Al", 0.712, 0.1539, 0.3879], ["Al", 0.9887, 0.3331, 0.5821], ["O", 0.4862, 0.9208, 0.5057], ["O", 0.4218, 0.8768, 0.6848], ["O", 0.0765, 0.9889, 0.3848], ["Al", 0.0036, 0.2391, 0.6774], ["O", 0.3007, 0.111, 0.3505], ["Ta", 0.2212, 0.029, 0.5315], ["O", 0.6439, 0.6784, 0.7142], ["O", 0.7309, 0.981, 0.6544], ["O", 0.5795, 0.0697, 0.4209], ["O", 0.0873, 0.1641, 0.6568], ["O", 0.5219, 0.2499, 0.6208], ["O", 0.9205, 0.1189, 0.8102], ["Ta", 0.0795, 0.0365, 0.7086], ["Ta", 0.824, 0.4749, 0.5426], ["O", 0.8091, 0.7271, 0.7807], ["O", 0.7567, 0.9095, 0.7499], ["Ta", 0.7632, 0.6078, 0.7266], ["Al", 0.0305, 0.6032, 0.338], ["O", 0.4251, 0.1194, 0.5378], ["O", 0.4787, 0.1218, 0.7184], ["O", 0.6073, 0.7671, 0.3774], ["O", 0.1107, 0.1308, 0.8498], ["O", 0.1095, 0.2912, 0.5705], ["O", 0.2624, 0.8888, 0.5231], ["O", 0.8828, 0.6738, 0.68], ["Al", 0.0886, 0.2044, 0.8007], ["O", 0.9007, 0.261, 0.3116], ["Al", 0.138, 0.3139, 0.4121], ["Al", 0.7878, 0.5008, 0.2655], ["O", 0.1185, 0.3626, 0.3567], ["O", 0.6628, 0.0691, 0.7698], ["Al", 0.7352, 0.1111, 0.6284], ["Ta", 0.6209, 0.391, 0.3625], ["Al", 0.4073, 0.7596, 0.6433], ["O", 0.1229, 0.3953, 0.6937], ["O", 0.6475, 0.4193, 0.2975], ["O", 0.0993, 0.4074, 0.4519], ["O", 0.9678, 0.1716, 0.2342], ["Ta", 0.2431, 0.8953, 0.8049], ["N", 0.7815, 0.0496, 0.3769], ["O", 0.5392, 0.645, 0.5489], ["O", 0.7853, 0.4399, 0.2104], ["Al", 0.23, 0.4596, 0.7414], ["O", 0.9652, 0.4807, 0.3844], ["Al", 0.8762, 0.4307, 0.7478], ["Al", 0.9544, 0.4076, 0.4411], ["O", 0.1356, 0.1803, 0.7462], ["Ta", 0.1084, 0.4928, 0.8166], ["O", 0.6407, 0.457, 0.6974], ["N", 0.7984, 0.4403, 0.6208], ["O", 0.0865, 0.6632, 0.6366], ["Al", 0.8685, 0.367, 0.3378], ["O", 0.2146, 0.0291, 0.6847], ["N", 0.2322, 0.0774, 0.4643], ["Ta", 0.773, 0.892, 0.3742], ["O", 0.1693, 0.4119, 0.2696], ["O", 0.3652, 0.5232, 0.6171], ["Ta", 0.9095, 0.6247, 0.4305], ["O", 0.8484, 0.0362, 0.9035], ["O", 0.338, 0.979, 0.6196], ["O", 0.8521, 0.2492, 0.4271], ["O", 0.9732, 0.4947, 0.696], ["Ta", 0.6619, 0.3347, 0.6596], ["O", 0.8847, 0.8835, 0.8415], ["Ta", 0.5426, 0.6068, 0.6092], ["Ta", 0.3293, 0.1804, 0.4098], ["Ta", 0.467, 0.2976, 0.5606], ["O", 0.3787, 0.876, 0.8283], ["Al", 0.7414, 0.82, 0.8036], ["O", 0.7619, 0.5103, 0.3894], ["O", 0.8479, 0.8489, 0.3262], ["Ta", 0.9061, 0.83, 0.5713], ["Al", 0.2179, 0.5124, 0.3213], ["O", 0.915, 0.9198, 0.6828], ["Ta", 0.0372, 0.0001, 0.4459], ["O", 0.8089, 0.6663, 0.4623], ["O", 0.2969, 0.522, 0.5245], ["Al", 0.3085, 0.7439, 0.7307], ["O", 0.841, 0.546, 0.7649], ["Al", 0.9487, 0.0408, 0.8587], ["N", 0.3724, 0.5766, 0.3439], ["O", 0.5422, 0.7442, 0.6509], ["Al", 0.5076, 0.6471, 0.7492], ["O", 0.3837, 0.5033, 0.7381], ["O", 0.5044, 0.2674, 0.4094], ["O", 0.9408, 0.4095, 0.7996], ["O", 0.4406, 0.3949, 0.5159], ["O", 0.1556, 0.5736, 0.8761], ["Al", 0.1751, 0.7494, 0.4843], ["O", 0.7493, 0.7551, 0.6211], ["O", 0.1046, 0.6584, 0.5375], ["Al", 0.9487, 0.7896, 0.3132], ["O", 0.5315, 0.4776, 0.3696], ["O", 0.0494, 0.9317, 0.7613], ["O", 0.614, 0.0515, 0.5853], ["O", 0.6505, 0.3747, 0.5365], ["O", 0.9033, 0.4938, 0.3], ["Ta", 0.3493, 0.9878, 0.6871], ["O", 0.446, 0.7555, 0.7593], ["Al", 0.9258, 0.5726, 0.6528], ["O", 0.5796, 0.6529, 0.4608], ["N", 0.2611, 0.1741, 0.5698], ["Ta", 0.1806, 0.7717, 0.5856], ["O", 0.7099, 0.2776, 0.3565], ["O", 0.9018, 0.2238, 0.6261], ["O", 0.9741, 0.7015, 0.3587], ["O", 0.1658, 0.6182, 0.3196], ["Ta", 0.4515, 0.9729, 0.5621], ["Al", 0.2363, 0.4566, 0.5792], ["O", 0.1135, 0.4757, 0.6064], ["H", 0.8278, 0.3922, 0.21], ["H", 0.9058, 0.7101, 0.2327], ["H", 0.8803, 0.137, 0.227], ["H", 0.7815, 0.6985, 0.2566], ["H", 0.2217, 0.0885, 0.8323], ["H", 0.2471, 0.6265, 0.8818], ["H", 0.7236, 0.9565, 0.872], ["H", 0.8534, 0.1148, 0.9113]]}, "structure_after_r2scan": {"lattice_angstrom": [[12.271, 0.0, 0.0], [-6.135, 10.627, 0.0], [0.0, 0.0, 28.282]], "sites_fractional": [["Mo", 0.2117, 0.6841, 0.065], ["Te", 0.8793, 0.3504, 0.0013], ["Te", 0.8823, 0.3515, 0.1274], ["Mo", 0.3799, 0.0177, 0.065], ["Te", 0.0458, 0.6844, 0.0011], ["Te", 0.0449, 0.6839, 0.1288], ["Mo", 0.213, 0.1845, 0.0647], ["Te", 0.8807, 0.8531, 0.0009], ["Te", 0.8793, 0.8517, 0.1284], ["Mo", 0.3802, 0.5182, 0.0648], ["Te", 0.0473, 0.1845, 0.0009], ["Te", 0.0478, 0.1852, 0.1287], ["Mo", 0.5437, 0.849, 0.0655], ["Te", 0.2139, 0.5186, 0.0011], ["Te", 0.2132, 0.5174, 0.1285], ["Mo", 0.5458, 0.3509, 0.0649], ["Te", 0.213, 0.0171, 0.0013], ["Te", 0.2128, 0.0178, 0.1284], ["Mo", 0.7126, 0.6871, 0.064], ["Te", 0.3798, 0.3513, 0.0011], ["Te", 0.3794, 0.351, 0.1285], ["Mo", 0.881, 0.0191, 0.0649], ["Te", 0.5451, 0.6851, 0.0007], ["Te", 0.5462, 0.6838, 0.1287], ["Mo", 0.7115, 0.1851, 0.0654], ["Te", 0.3785, 0.8503, 0.0014], ["Te", 0.3779, 0.8504, 0.1289], ["Mo", 0.8797, 0.5184, 0.0647], ["Te", 0.546, 0.1845, 0.0013], ["Te", 0.5452, 0.1848, 0.1291], ["Mo", 0.0457, 0.8506, 0.0649], ["Te", 0.7126, 0.5185, 0.0012], ["Te", 0.7127, 0.5211, 0.1273], ["Mo", 0.048, 0.3508, 0.0644], ["Te", 0.7101, 0.0171, 0.003], ["Te", 0.7125, 0.0177, 0.1284], ["O", 0.3595, 0.5422, 0.44], ["O", 0.6614, 0.1776, 0.6616], ["N", 0.911, 0.4997, 0.4691], ["N", 0.8546, 0.6578, 0.2608], ["Al", 0.7365, 0.7255, 0.4774], ["Al", 0.4497, 0.549, 0.4951], ["Al", 0.801, 0.0823, 0.7622], ["Al", 0.1535, 0.0282, 0.3237], ["O", 0.8902, 0.1789, 0.7176], ["O", 0.152, 0.3788, 0.7917], ["O", 0.2727, 0.0693, 0.8151], ["O", 0.97, 0.0188, 0.5841], ["O", 0.2601, 0.2832, 0.4146], ["O", 0.8853, 0.6613, 0.5798], ["O", 0.7178, 0.3227, 0.7254], ["O", 0.6684, 0.9154, 0.842], ["Ta", 0.9985, 0.2035, 0.3003], ["O", 0.0993, 0.8916, 0.5866], ["O", 0.5741, 0.7117, 0.8022], ["O", 0.0548, 0.7853, 0.4505], ["Ta", 0.4636, 0.571, 0.3841], ["Ta", 0.7315, 0.8592, 0.6776], ["Al", 0.0997, 0.5391, 0.6636], ["Al", 0.9568, 0.8309, 0.8017], ["O", 0.7931, 0.8087, 0.5299], ["N", 0.1903, 0.6057, 0.7666], ["Al", 0.2285, 0.5402, 0.4662], ["O", 0.0754, 0.1098, 0.309], ["O", 0.0321, 0.9355, 0.5147], ["N", 0.3475, 0.7973, 0.5845], ["O", 0.2095, 0.6655, 0.4542], ["Al", 0.1058, 0.1724, 0.5918], ["O", 0.2598, 0.643, 0.6795], ["Al", 0.8569, 0.0757, 0.4384], ["Ta", 0.4856, 0.8149, 0.8237], ["N", 0.2456, 0.8699, 0.7367], ["Al", 0.6008, 0.9783, 0.4593], ["O", 0.3951, 0.7003, 0.8649], ["O", 0.885, 0.3755, 0.543], ["O", 0.0977, 0.8861, 0.2968], ["O", 0.5053, 0.46, 0.6006], ["O", 0.7352, 0.9801, 0.4757], ["N", 0.8534, 0.8299, 0.4304], ["O", 0.0749, 0.8024, 0.8241], ["O", 0.0161, 0.1143, 0.4434], ["Al", 0.6291, 0.1582, 0.7247], ["Al", 0.735, 0.1325, 0.3772], ["Al", 0.9808, 0.3489, 0.5793], ["O", 0.4819, 0.9315, 0.4989], ["O", 0.403, 0.8696, 0.6781], ["O", 0.117, 0.9987, 0.3866], ["Al", 0.9951, 0.2466, 0.6738], ["O", 0.3092, 0.1351, 0.3415], ["Ta", 0.222, 0.0363, 0.5339], ["O", 0.637, 0.6871, 0.7127], ["O", 0.7282, 0.9924, 0.6523], ["O", 0.5947, 0.0357, 0.4063], ["O", 0.0816, 0.1743, 0.6537], ["O", 0.5172, 0.2652, 0.6179], ["O", 0.918, 0.1287, 0.8072], ["Ta", 0.0746, 0.0421, 0.7038], ["Ta", 0.8202, 0.4919, 0.5389], ["O", 0.8025, 0.7355, 0.7787], ["O", 0.7533, 0.9189, 0.7475], ["Ta", 0.7559, 0.615, 0.7246], ["Al", 0.0223, 0.5758, 0.3398], ["O", 0.4192, 0.1259, 0.5379], ["O", 0.4701, 0.1197, 0.7147], ["O", 0.5957, 0.7412, 0.3682], ["O", 0.1105, 0.1413, 0.8449], ["O", 0.1079, 0.3116, 0.5699], ["O", 0.2562, 0.8918, 0.5216], ["O", 0.8755, 0.686, 0.6789], ["Al", 0.0859, 0.2132, 0.7958], ["O", 0.8442, 0.2129, 0.324], ["Al", 0.1134, 0.2744, 0.4177], ["Al", 0.7722, 0.4795, 0.2676], ["O", 0.0855, 0.3134, 0.3608], ["O", 0.6571, 0.0752, 0.766], ["Al", 0.7294, 0.1183, 0.6242], ["Ta", 0.6085, 0.3697, 0.3706], ["Al", 0.3887, 0.7379, 0.6387], ["O", 0.1072, 0.4038, 0.6902], ["O", 0.6449, 0.4108, 0.3069], ["O", 0.0939, 0.3905, 0.4519], ["O", 0.906, 0.1195, 0.245], ["Ta", 0.2386, 0.908, 0.8016], ["N", 0.8057, 0.0188, 0.376], ["O", 0.5402, 0.6573, 0.5439], ["O", 0.7384, 0.3932, 0.2167], ["Al", 0.2221, 0.4773, 0.7353], ["O", 0.9505, 0.45, 0.3825], ["Al", 0.8676, 0.4403, 0.7425], ["Al", 0.9463, 0.3845, 0.4395], ["O", 0.1316, 0.1829, 0.7423], ["Ta", 0.0975, 0.494, 0.8131], ["O", 0.639, 0.468, 0.6915], ["N", 0.7906, 0.4428, 0.6148], ["O", 0.085, 0.6799, 0.6373], ["Al", 0.8435, 0.3492, 0.3383], ["O", 0.2101, 0.0347, 0.68], ["N", 0.2277, 0.0674, 0.4666], ["Ta", 0.7685, 0.8518, 0.3742], ["O", 0.1123, 0.3541, 0.2739], ["O", 0.3643, 0.5753, 0.6133], ["Ta", 0.895, 0.6177, 0.4331], ["O", 0.8518, 0.0438, 0.9023], ["O", 0.3264, 0.9781, 0.6132], ["O", 0.8525, 0.2197, 0.4282], ["O", 0.9539, 0.5055, 0.6895], ["Ta", 0.6598, 0.343, 0.6559], ["O", 0.8824, 0.8955, 0.8377], ["Ta", 0.5456, 0.6272, 0.6054], ["Ta", 0.3086, 0.165, 0.4069], ["Ta", 0.4525, 0.3039, 0.5593], ["O", 0.3756, 0.8897, 0.824], ["Al", 0.7362, 0.8285, 0.8023], ["O", 0.7441, 0.5063, 0.3985], ["O", 0.8475, 0.8206, 0.3251], ["Ta", 0.9087, 0.8463, 0.5757], ["Al", 0.1881, 0.4603, 0.3228], ["O", 0.909, 0.9253, 0.6764], ["Ta", 0.0375, 0.9478, 0.4461], ["O", 0.8017, 0.6223, 0.4859], ["O", 0.2922, 0.5284, 0.521], ["Al", 0.2997, 0.7506, 0.7284], ["O", 0.8281, 0.5494, 0.7634], ["Al", 0.9491, 0.0527, 0.8564], ["N", 0.3496, 0.5253, 0.3387], ["O", 0.5417, 0.758, 0.6502], ["Al", 0.5004, 0.6563, 0.7468], ["O", 0.3748, 0.5154, 0.7334], ["O", 0.4833, 0.2391, 0.4134], ["O", 0.9323, 0.4126, 0.7931], ["O", 0.4353, 0.4007, 0.5122], ["O", 0.136, 0.5612, 0.8751], ["Al", 0.1595, 0.7513, 0.4845], ["O", 0.7368, 0.761, 0.6196], ["O", 0.0875, 0.6704, 0.5379], ["Al", 0.953, 0.7679, 0.313], ["O", 0.5086, 0.4456, 0.3748], ["O", 0.0401, 0.9349, 0.7558], ["O", 0.61, 0.0545, 0.5803], ["O", 0.651, 0.3912, 0.5342], ["O", 0.8944, 0.474, 0.2991], ["Ta", 0.3418, 0.9874, 0.6829], ["O", 0.44, 0.7656, 0.7562], ["Al", 0.9128, 0.5974, 0.6395], ["O", 0.5856, 0.6337, 0.4573], ["N", 0.2588, 0.1892, 0.5687], ["Ta", 0.1785, 0.7836, 0.5862], ["O", 0.6982, 0.2676, 0.3667], ["O", 0.8952, 0.2337, 0.6222], ["O", 0.9703, 0.6779, 0.361], ["O", 0.1543, 0.5804, 0.323], ["Ta", 0.4473, 0.9738, 0.5576], ["Al", 0.2319, 0.4799, 0.5773], ["O", 0.1041, 0.4934, 0.6032], ["H", 0.778, 0.3434, 0.2123], ["H", 0.911, 0.6807, 0.2315], ["H", 0.832, 0.1103, 0.2296], ["H", 0.7948, 0.6909, 0.2534], ["H", 0.2161, 0.1005, 0.8279], ["H", 0.2247, 0.62, 0.8824], ["H", 0.7187, 0.9641, 0.8702], ["H", 0.8605, 0.1163, 0.9185]]}, "definitions": "The barrier for holes is the channel's valence edge less the insulator's, and that for electrons is the insulator's conduction edge less the channel's. By our own rule, the glass's valence edge passes over one filled level for every 20 anions, which in oxides usually puts it 0.2 to 0.7 eV under the highest, and with nitrogen can put it further. Its conduction edge passes over up to as many empty levels that are spread over fewer than ten atoms.", "run_times": ["r²SCAN and HSE06 on the channel in our DFT code, 2 runs (3 to 12 atoms): 17 to 235 s each on 16 vCPUs (AMD EPYC, Intel Xeon).", "melt, quench and vibrations of the glass with PET-MAD, 6 runs (112 atoms): 1,071 to 1,195 s each on 4 vCPUs (Intel Xeon).", "r²SCAN relaxation of the glass in our DFT code, 6 runs (112 atoms): 168 to 369 s each on 16 vCPUs (AMD EPYC, Intel Xeon).", "levels of the glass in our DFT code, once with HSE06 and twice with dielectric-dependent PBE0, 6 runs (112 atoms): 182 to 324 s each on 16 vCPUs (AMD EPYC).", "melt and quench of the film with PET-MAD, 16 runs (166 atoms): 1,031 to 3,169 s each on 4 vCPUs (AMD EPYC, Intel Xeon).", "relaxation of the sheet on the film with PET-MAD and D3, 16 runs (202 atoms): 475 to 1,408 s each on 4 vCPUs (AMD EPYC, Intel Xeon).", "r²SCAN+rVV10 relaxation of the stack in our DFT code, 16 runs (202 atoms): 98 to 192 s each on 16 vCPUs (AMD EPYC, Intel Xeon)."]}